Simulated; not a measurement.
{"formula": "MgHgCd2Se4", "space_group": "I-42m", "property": "point defect", "of": {"defect": "La on Hg's site"}, "method": {"name": "r²SCAN+rVV10 supercell at one k-point, searched from several starting structures in PBEsol, corrected for its size, and set against HSE06's band edges", "program": "VASP 6.6.1, with our DFT code for the band edges and the permittivity, and pydefect 0.10.1 for the correction", "known_error": "Twenty donors' levels were 0.15 eV from measured ones on average, but the seven deeper than 0.1 eV were 0.4 off and the worst 1.4; formation energies were 0.5 eV off for Schottky and Frenkel pairs, nearly all in halides, and a like calculation of neutral oxygen vacancies was 0.8 eV off."}, "notes": ["Charges from +1 to −1 were calculated, in a supercell of 48 atoms whose images lie 11.3 Å apart. There, at one k-point, VASP relaxed six defect structures with PBEsol, and then, with r²SCAN+rVV10, the best at each charge that the defect held. A relaxation stops, often at its first step in the second functional, once it is predicted to gain under 4 meV more in the first or 8 meV in the second, and that gain is counted. One that runs out of steps may have up to 50 meV left. The size correction (after Kumagai and Oba) uses a static permittivity of 10.7 to 11.7 by axis.", "Where La has a partly filled d or f shell, its levels are less sure, since r²SCAN misplaces such a shell.", "A DX centre isn't ruled out, since the search has missed that deep state of charge −1 in other such donors. Only the nearest neighbours are listed, so longer bonds may be left out.", "The remaining notes are on the crystal's structure and ground state.", "Without spin–orbit coupling, a narrow gap in r²SCAN+rVV10 of a compound of Sb, Te, Hg or Tl can be too wide as well as too narrow.", "With spin–orbit coupling a gap in r²SCAN+rVV10 is usually too narrow, so it needn't be nearer the real one than the gap without."], "structure": {"cell": {"a": 6.058, "c": 12.169}, "sites": [["Mg", "2a", 0, 0, 0], ["Hg", "2b", 0, 0, 0.5], ["Cd", "4d", 0, 0.5, 0.25], ["Se", "8i", 0.2423, 0.2423, 0.1232]], "relaxed_in": "r²SCAN+rVV10", "starting_structure": "a calculated one from the Alexandria database"}, "values": {"host_band_gap_eV": 1.61, "stable_charges": [1, 0], "transition_levels": [{"charges": "+1/0", "above_valence_band_eV": 1.59, "below_conduction_band_eV": 0.01, "kind": "shallow donor"}], "formation_energy_with_fermi_level_at_valence_band_top_eV": {"+1": 0.27, "0": 1.86}, "formation_energy_with_fermi_level_in_mid_gap_eV": 1.08, "growth_for_these_energies": {"favours_the_defect": "most", "chemical_potentials_from_elements_at_0_K_eV": {"La": -5.13, "Hg": 0.0}, "in_equilibrium_with": ["the phases into which the crystal would decompose, in its place", "elemental Hg", "solid CdSe from the Materials Project", "solid MgSe from the Materials Project", "solid La₁₀Se₁₉ from the Materials Project"]}}, "ground_state": {"method": "r²SCAN+rVV10", "program": "our DFT code", "energy_above_hull_meV_per_atom": 18, "magnetic_order": "none"}, "notes_on_the_results": {"notes": ["Aligned by the mean electrostatic potential, HSE06's valence-band top lies 0.28 eV below r²SCAN+rVV10's, and its conduction-band bottom 0.22 eV above r²SCAN+rVV10's, whose gap is 1.10 eV with the supercell's settings. These values leave out spin–orbit coupling, which narrows the ground state's gap by 0.10 eV. Unless it is said below, a deep level stays put while those edges move, so its depth changes by that edge's shift.", "The level (+1/0) is shallow: no deeper state of its electron was found by a search that began in PBEsol, and a hydrogen-like model with a calculated band mass of 0.13 free-electron masses binds it by roughly 0.014 eV.", "At a charge of +1, it has 4 Se at 2.86 Å, where Hg had 4 Se at 2.67 Å.", "These energies put the crystal 18 meV per atom above its competing phases, which is within the functional's error, so the chemical potentials are those at which those phases coexist."]}, "run_times": {"this_property": ["Our DFT code, r²SCAN single point, 2 runs (8 atoms): 10 s (75 k-points) and 16 s (200 k-points) on 4 vCPUs (Intel Xeon).", "Our DFT code, r²SCAN single point with band energies, 3 runs (8 atoms, 75 k-points): from 11 s (bands at 3 k-points) to 28 s (bands at 49 k-points) on 4 vCPUs (Intel Xeon), summing to 54 s.", "Our DFT code, HSE06 single point (8 atoms, 75 k-points): 32 s on 16 vCPUs (Intel Xeon).", "Our DFT code, r²SCAN DFPT Γ-point phonons, permittivity and Born charges with their ground state (8 atoms, 5×5×5 k-mesh, 10×10×10 k-mesh for the field's response in a reduced basis): 21 min on 16 vCPUs (Intel Xeon).", "pydefect, finite-size charge corrections, 6 runs: 2 s each on 4 vCPUs (AMD EPYC), summing to 12 s.", "Its runs, timed or not, include those on the perfect crystal, and any on an element, but not those behind its hull of competing phases."]}}